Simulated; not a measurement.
{"formula": "Ti6Pd5Ge", "space_group": "Cmmm", "property": "orbital make-up of the electronic states", "method": {"name": "r²SCAN, with Löwdin's projections of the states", "program": "our DFT code", "known_error": "In our tests on 61 crystals, our DFT code and VASP agreed within 0.05 eV on a centre and 1 point on a share nine times in ten, but another choice of orbitals often changes a share by 10 to 60% of itself, and typically moves a centre by 0.1 eV, or by 0.3 for an early metal's d and 0.7 for a metal's p."}, "notes": ["Our DFT code projects the states on free atoms' orbitals, made orthogonal by Löwdin's method, and our own script averages over energy, so counts and shares are approximate.", "A shell's centre is the mean energy of the middle 80% of its filled states, over all its element's atoms, and its marks are the means around their 10% and 90% points. Its count includes its share of the bonds, so a formally empty shell has one too.", "Energies are from the Fermi level, and states are counted down to −12 eV, or −17 for Ti 3d, Ge 4s and Ge 4p. A shell may have gaps between its marks, so its centre is a mean and needn't be a level. Weight in a distant band can pull a mark far out, and the centre too.", "Densities of states are of both spins, and are converged to about 5%, except beside narrow peaks and in dips. Those at the Fermi level are averaged over about 0.1 eV, so beside a steep edge they take in its tail.", "The rest of the states lies in shells that aren't named, such as most elements' outer s, or in no orbital, as between the atoms. Most metals' empty p shells aren't projected on, so their neighbours' counts and shares take in part of that weight.", "The remaining notes are on the crystal's structure and ground state.", "r²SCAN can give a metal moments that are too large, or that the real one lacks, and can choose the wrong order."], "caution": "The crystal's structure or ground state is in some doubt; see the notes after the results.", "values": {"filled_shells": {"Ti 3d": {"electrons_per_atom": 2.8, "centre_eV": -1.84, "lower_mark_eV": -4.7, "upper_mark_eV": -0.3}, "Pd 4d": {"electrons_per_atom": 9.2, "centre_eV": -3.84, "lower_mark_eV": -5.0, "upper_mark_eV": -2.3}, "Ge 4s": {"electrons_per_atom": 1.5, "centre_eV": -9.31, "lower_mark_eV": -10.2, "upper_mark_eV": -3.5}, "Ge 4p": {"electrons_per_atom": 3.2, "centre_eV": -3.62, "lower_mark_eV": -5.7, "upper_mark_eV": -1.2}}, "states_at_the_fermi_level_per_eV_per_atom": 0.74, "mean_states_per_eV_per_atom_in_ranges_from_the_fermi_level": {"−1.5 to 0 eV": 0.79, "−0.3 to 0 eV": 0.81, "0 to 0.3 eV": 0.78, "0 to 1.5 eV": 0.98}, "shares_at_the_fermi_level_percent": {"Ti 3d": 71, "Pd 4d": 13, "Ge 4p": 2, "the rest": 13}, "states_at_the_fermi_level_per_eV_per_atom_of_its_element": {"Ti 3d": 1.05, "Pd 4d": 0.24, "Ge 4s": 0.027, "Ge 4p": 0.19}}, "structure": {"cell": {"a": 4.002, "b": 12.113, "c": 7.683}, "sites": [["Ti", "4k", 0, 0, 0.2501], ["Ti", "8n", 0, 0.3338, 0.2505], ["Pd", "2b", 0.5, 0, 0], ["Pd", "4i", 0, 0.1672, 0], ["Pd", "4j", 0, 0.1662, 0.5], ["Ge", "2c", 0.5, 0, 0.5]], "relaxed_in": "r²SCAN", "starting_structure": "a calculated one from the Alexandria database"}, "ground_state": {"method": "r²SCAN", "program": "our DFT code", "energy_above_hull_meV_per_atom": 66, "magnetic_order": "antiferromagnetic", "kind_of_order_is_decided_in_this_method": false}, "notes_on_the_results": {"notes": ["Within 1.5 eV of the Fermi level the density of states, per eV and atom and averaged over about 0.1 eV, is highest (1.28) at +0.85 eV. Within 1.5 eV of the Fermi level it is lowest (0.57) at the lower end of that range.", "The remaining notes are on the crystal's structure and ground state.", "The magnetic order is undecided, since the lowest states are too close to rank with confidence."]}, "run_times": {"this_property": ["Our DFT code, r²SCAN single point with density of states (24 atoms, 243 k-points, 1,445-point k-mesh for the density of states, spin-polarised): 4.3 min on 16 vCPUs (Intel Xeon)."]}}